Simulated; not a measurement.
{"formula": "EuZnSbF", "space_group": "P4/nmm", "property": "electronic permittivity and Born charges", "method": {"name": "HSE06 perturbation theory, with the ions held, on the structure from r²SCAN, in its magnetic order and averaged over that order's domains", "program": "dft", "known_error": "In our tests of HSE06 on 15 magnetic insulators, beside four in which it gave no value or didn't finish, the electronic permittivity was typically 6% from the measured one, and no crystal's mean error was much over 10%, except in two compounds of Eu, whose values were 20 and 51% too high."}, "notes": ["The indices and the reflectance, at normal incidence, hold well below the gap and above the vibrations, and the polarisability is by Clausius and Mossotti's relation. A single permittivity is a mean over directions, and the single index and the reflectance follow from the mean electronic permittivity. The principal indices are listed lowest first, and the birefringence is their spread.", "Tensors have x along a and y in the plane of a and b, and a Born tensor is that of the atom at its site's listed position, with a row for each direction of the field.", "The structure's stability wasn't tested in HSE06.", "The remaining notes are on the crystal's structure and ground state.", "r²SCAN can make the volume of a compound of divalent Eu 5% too small.", "r²SCAN puts europium's filled 4f states too high, so the real gap may be much wider than r²SCAN's.", "r²SCAN can choose the wrong magnetic order, or give one to a crystal that really has none."], "caution": "Some of these results are doubtful; see the notes after them.", "values": {"electronic_permittivity": 8.52, "refractive_index": 2.92, "principal_refractive_indices": [2.407, 3.145, 3.145], "birefringence": 0.737, "reflectance_below_the_gap": 0.24, "electronic_polarisability_Å3_per_formula_unit": 14.5, "electronic_permittivity_tensor": [[9.89, 0, 0], [0, 9.89, 0], [0, 0, 5.79]], "born_charges_e": [{"site": "Eu", "mean": 3.11, "tensor": [[2.79, 0, 0], [0, 2.79, 0], [0, 0, 3.74]]}, {"site": "Zn", "mean": 1.61, "tensor": [[2.1, 0, 0], [0, 2.1, 0], [0, 0, 0.63]]}, {"site": "Sb", "mean": -2.68, "tensor": [[-3.28, 0, 0], [0, -3.28, 0], [0, 0, -1.48]]}, {"site": "F", "mean": -2.03, "tensor": [[-1.61, 0, 0], [0, -1.61, 0], [0, 0, -2.89]]}]}, "structure": {"origin_choice": 2, "cell": {"a": 4.271, "c": 9.325}, "sites": [["Eu", "2c", 0.25, 0.25, 0.3564], ["Zn", "2a", 0.75, 0.25, 0], ["Sb", "2c", 0.25, 0.25, 0.8188], ["F", "2b", 0.75, 0.25, 0.5]], "relaxed_in": "r²SCAN", "starting_structure": "a calculated one from the Open Quantum Materials Database"}, "ground_state": {"method": "r²SCAN", "program": "dft", "energy_above_hull_meV_per_atom": 0, "magnetic_order": "antiferromagnetic", "kind_of_order_is_decided_in_this_method": false}, "notes_on_the_results": {"notes": ["Those differ slightly, which adds to the error of any difference between the runs, and can by itself fail a check.", "The field's first k-mesh was too coarse, so HSE06's response is from a finer one.", "Where the gap without exact exchange is narrow or closed, as it is here, HSE06's electronic permittivity can be far off.", "Spin–orbit coupling closes the gap in r²SCAN, so these values, which leave it out, may be far off.", "The remaining notes are on the crystal's structure and ground state.", "Going by its formulas, the lowest mixture of competing phases holds more trivalent Eu than the crystal does. r²SCAN binds that ion too weakly, and so puts the crystal too low against that mixture.", "The magnetic order is undecided, since the lowest states are too close to rank with confidence."]}, "run_times": {"this_property": ["HSE06 single point (16 atoms, 36 k-points, spin-polarised): 70 s on 16 vCPUs (Intel Xeon).", "HSE06 DFPT permittivity and Born charges with their ground state (16 atoms, 36 k-points, spin-polarised): 61 min on 32 vCPUs (Intel Xeon).", "PBEsol+U single point, 4 runs (16 atoms, spin-polarised): from 9 s to 12 s (both of those: 36 k-points) on 4 vCPUs (Intel Xeon), summing to 41 s.", "PBEsol+U single point (16 atoms, 256 k-points, spin-polarised): 26 s on 16 vCPUs (Intel Xeon).", "PBEsol+U search for the lowest filling of the orbitals, 2 runs (16 atoms, 8 k-points, spin-polarised, light settings): 16 to 24 s each on 4 vCPUs (Intel Xeon).", "PBEsol+U single point with band energies, 3 runs (16 atoms, 256 k-points, spin-polarised): from 21 s (bands at 14 k-points) to 65 s (bands at 143 k-points) on 16 vCPUs (Intel Xeon), summing to 1.9 min.", "HSE06 DFPT permittivity and Born charges with their ground state (16 atoms, 108 k-points, further k-points of its own for the field's response, spin-polarised): 99 min on 32 vCPUs (Intel Xeon).", "Together these used 86 vCPU-hours."]}}